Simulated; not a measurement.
{"material": "amorphous Dy₀.₉Ta₀.₁O₀.₉₇N₀.₄₂ on GaN", "family": "amorphous insulators on GaN and silicon carbide", "design": {"channel": "GaN", "host": "Dy", "guest": "Ta", "share": 0.1, "nitrogen": 0.3}, "what": "one periodic stack of partly crystallised Dy₀.₉Ta₀.₁O₀.₉₇N₀.₄₂ and GaN(0001), with two interfaces", "formula": "Dy41Ga120Ta4H18N141O49", "method": "Quenched from the melt with the learned potential PET-MAD, and partly relaxed in r²SCAN (our DFT code) with the channel's inner planes held. The barriers use this stack's line-up, HSE06 edges for the channel, and dielectric-dependent PBE0 edges for the vibrating glass. The channel is two mirrored halves, whose backs are capped with hydrogen and face each other across a gap.", "check_against_measurements": {"summary": "Barriers for holes were compared with 18 photoemission values from three groups, mostly of simple oxides on GaN. A change of insulator within one group's values was 0.63 eV off, against 1.03 eV for predicting no change, but among the metal oxides alone it was hardly better than predicting no change. Barriers for electrons failed the same check (1.6 eV off, no better than no change), and oxynitrides, the interface's own dipole and the other properties are unchecked.", "properties": {"barrier for holes": {"bar": "missed, with an error in a change of 0.63 eV, where 0.5 was allowed and predicting no change gives 1.03", "least_change_taken_as_resolved": "0.65 eV"}}, "failed": {"barrier for electrons": "an error in a change of 1.63 eV, against a bar of 0.50 and 1.60 for predicting no change"}}, "known_limit": "Against 12 measured cases on GaN and SiC, ten of this method's conduction edges were within about 0.8 eV, as often high as low. MgO's was about 3 eV too low, and that of an oxide of Al and Ti 1.5 eV too high. So a change in the barrier for electrons between insulators was no better than predicting none. Where our DFT code holds a lanthanide's 4f shell in the core, it uses pslibrary's PAW files with an added f projector. That projector was set by agreement with VASP, so a repeat in VASP isn't wholly independent.", "caveats": ["The learned potential treated Dy as Y. DFT has Dy with its 4f shell in the core, so the edges leave out any 4f levels.", "By our own rule, a cell is partly crystallised if its cations' strongest Bragg peak is over half a perfect crystal's. Glassy ones have 0.15 to 0.4 of it, and some lie between.", "The hybrid's gaps of these glasses can miss those of real films by about 2 eV either way. Silica's is 9.9 eV against a measured 8.9 (Afanas'ev and Stesmans, 2000), and MgO's barriers on GaN are 2.3 eV for holes and 0.1 for electrons, against a measured 1.2 and 2.8 (Supardan and colleagues, 2019)."], "quench_ps": 13.8, "partly_crystallised": true, "strongest_bragg_peak_of_the_cations": 0.704, "barriers_ev": {"electrons": 1.697, "holes": -0.937}, "r2scan_gap_at_one_k_point_ev": 1.184, "largest_force_left_ev_angstrom": 0.119, "structure_from_learned_potential": {"lattice_angstrom": [[9.567, 5.524, 0.0], [-9.567, 5.524, 0.0], [0.0, 0.0, 47.367]], "sites_fractional": [["Ga", 0.9997, 0.495, 0.5927], ["Ga", 0.156, 0.8387, 0.5908], ["Ga", 0.0131, 0.9941, 0.5924], ["Ga", 0.1609, 0.3227, 0.5937], ["Ga", 0.327, 0.6775, 0.5924], ["Ga", 0.3073, 0.1413, 0.5941], ["Ga", 0.4859, 0.4924, 0.5854], ["Ga", 0.6706, 0.8279, 0.5947], ["Ga", 0.4986, 0.9961, 0.5951], ["Ga", 0.6609, 0.329, 0.5985], ["Ga", 0.8234, 0.6499, 0.591], ["Ga", 0.8333, 0.1644, 0.5857], ["N", 0.1576, 0.6698, 0.5779], ["N", 0.3347, 0.9953, 0.5784], ["N", 0.1632, 0.164, 0.5768], ["N", 0.3235, 0.5018, 0.5791], ["N", 0.5065, 0.835, 0.5799], ["N", 0.4871, 0.321, 0.5827], ["N", 0.6589, 0.6578, 0.5786], ["N", 0.8387, 0.9963, 0.581], ["N", 0.6638, 0.1652, 0.5808], ["N", 0.8249, 0.4845, 0.5793], ["N", 0.983, 0.8191, 0.5767], ["N", 0.0003, 0.3284, 0.5774], ["Ga", 0.1651, 0.6671, 0.5373], ["Ga", 0.3339, 0.9993, 0.5374], ["Ga", 0.1667, 0.167, 0.5367], ["Ga", 0.33, 0.5005, 0.5371], ["Ga", 0.5009, 0.8341, 0.5383], ["Ga", 0.4989, 0.3296, 0.5381], ["Ga", 0.6674, 0.6675, 0.5368], ["Ga", 0.8345, 0.998, 0.5375], ["Ga", 0.6645, 0.1668, 0.5379], ["Ga", 0.8326, 0.4973, 0.5381], ["Ga", 0.9983, 0.8315, 0.5364], ["Ga", 0.0018, 0.3344, 0.5366], ["N", 0.0, 0.5, 0.524], ["N", 0.1667, 0.8333, 0.524], ["N", 0.0, 0.0, 0.524], ["N", 0.1667, 0.3333, 0.524], ["N", 0.3333, 0.6667, 0.524], ["N", 0.3333, 0.1667, 0.524], ["N", 0.5, 0.5, 0.524], ["N", 0.6667, 0.8333, 0.524], ["N", 0.5, 0.0, 0.524], ["N", 0.6667, 0.3333, 0.524], ["N", 0.8333, 0.6667, 0.524], ["N", 0.8333, 0.1667, 0.524], ["Ga", 0.0, 0.5, 0.4827], ["Ga", 0.1667, 0.8333, 0.4827], ["Ga", 0.0, 0.0, 0.4827], ["Ga", 0.1667, 0.3333, 0.4827], ["Ga", 0.3333, 0.6667, 0.4827], ["Ga", 0.3333, 0.1667, 0.4827], ["Ga", 0.5, 0.5, 0.4827], ["Ga", 0.6667, 0.8333, 0.4827], ["Ga", 0.5, 0.0, 0.4827], ["Ga", 0.6667, 0.3333, 0.4827], ["Ga", 0.8333, 0.6667, 0.4827], ["Ga", 0.8333, 0.1667, 0.4827], ["N", 0.1667, 0.6667, 0.4692], ["N", 0.3333, 1.0, 0.4692], ["N", 0.1667, 0.1667, 0.4692], ["N", 0.3333, 0.5, 0.4692], ["N", 0.5, 0.8333, 0.4692], ["N", 0.5, 0.3333, 0.4692], ["N", 0.6667, 0.6667, 0.4692], ["N", 0.8333, 1.0, 0.4692], ["N", 0.6667, 0.1667, 0.4692], ["N", 0.8333, 0.5, 0.4692], ["N", 0.0, 0.8333, 0.4692], ["N", 1.0, 0.3333, 0.4692], ["Ga", 0.1667, 0.6667, 0.4279], ["Ga", 0.3333, 1.0, 0.4279], ["Ga", 0.1667, 0.1667, 0.4279], ["Ga", 0.3333, 0.5, 0.4279], ["Ga", 0.5, 0.8333, 0.4279], ["Ga", 0.5, 0.3333, 0.4279], ["Ga", 0.6667, 0.6667, 0.4279], ["Ga", 0.8333, 1.0, 0.4279], ["Ga", 0.6667, 0.1667, 0.4279], ["Ga", 0.8333, 0.5, 0.4279], ["Ga", 0.0, 0.8333, 0.4279], ["Ga", 1.0, 0.3333, 0.4279], ["N", 0.0, 0.5, 0.4143], ["N", 0.1667, 0.8333, 0.4143], ["N", 0.0, 0.0, 0.4143], ["N", 0.1667, 0.3333, 0.4143], ["N", 0.3333, 0.6667, 0.4143], ["N", 0.3333, 0.1667, 0.4143], ["N", 0.5, 0.5, 0.4143], ["N", 0.6667, 0.8333, 0.4143], ["N", 0.5, 0.0, 0.4143], ["N", 0.6667, 0.3333, 0.4143], ["N", 0.8333, 0.6667, 0.4143], ["N", 0.8333, 0.1667, 0.4143], ["Ga", 0.0, 0.5, 0.373], ["Ga", 0.1667, 0.8333, 0.373], ["Ga", 0.0, 0.0, 0.373], ["Ga", 0.1667, 0.3333, 0.373], ["Ga", 0.3333, 0.6667, 0.373], ["Ga", 0.3333, 0.1667, 0.373], ["Ga", 0.5, 0.5, 0.373], ["Ga", 0.6667, 0.8333, 0.373], ["Ga", 0.5, 0.0, 0.373], ["Ga", 0.6667, 0.3333, 0.373], ["Ga", 0.8333, 0.6667, 0.373], ["Ga", 0.8333, 0.1667, 0.373], ["N", 0.1667, 0.6667, 0.3595], ["N", 0.3333, 1.0, 0.3595], ["N", 0.1667, 0.1667, 0.3595], ["N", 0.3333, 0.5, 0.3595], ["N", 0.5, 0.8333, 0.3595], ["N", 0.5, 0.3333, 0.3595], ["N", 0.6667, 0.6667, 0.3595], ["N", 0.8333, 1.0, 0.3595], ["N", 0.6667, 0.1667, 0.3595], ["N", 0.8333, 0.5, 0.3595], ["N", 0.0, 0.8333, 0.3595], ["N", 1.0, 0.3333, 0.3595], ["H", 0.3333, 1.0, 0.338], ["H", 0.1667, 0.1667, 0.338], ["H", 0.3333, 0.5, 0.338], ["H", 0.5, 0.8333, 0.338], ["H", 0.6667, 0.6667, 0.338], ["H", 0.6667, 0.1667, 0.338], ["H", 0.8333, 0.5, 0.338], ["H", 0.0, 0.8333, 0.338], ["H", 1.0, 0.3333, 0.338], ["Ga", 0.0146, 0.5094, 0.0069], ["Ga", 0.1532, 0.8136, 0.9997], ["Ga", 0.0152, 0.0108, 1.0], ["Ga", 0.1683, 0.3349, 0.998], ["Ga", 0.3489, 0.6785, 0.9997], ["Ga", 0.3386, 0.1704, 0.9989], ["Ga", 0.5031, 0.5047, 0.0065], ["Ga", 0.6831, 0.8543, 0.9976], ["Ga", 0.4966, 0.003, 0.9997], ["Ga", 0.6715, 0.3399, 0.9957], ["Ga", 0.8367, 0.6742, 0.9991], ["Ga", 0.8379, 0.1862, 1.0], ["N", 0.1823, 0.6702, 0.0164], ["N", 0.3244, 0.9943, 0.0123], ["N", 0.1774, 0.1765, 0.0141], ["N", 0.3355, 0.5034, 0.013], ["N", 0.5137, 0.8455, 0.0135], ["N", 0.5086, 0.3393, 0.0131], ["N", 0.6706, 0.6759, 0.0122], ["N", 0.8474, 0.019, 0.013], ["N", 0.663, 0.1731, 0.0126], ["N", 0.8395, 0.5057, 0.0112], ["N", 0.9983, 0.8339, 0.0144], ["N", 0.0094, 0.3406, 0.0152], ["Ga", 0.17, 0.6689, 0.0567], ["Ga", 0.3317, 0.9989, 0.054], ["Ga", 0.168, 0.1677, 0.0547], ["Ga", 0.3311, 0.4999, 0.0551], ["Ga", 0.5025, 0.8355, 0.0545], ["Ga", 0.5007, 0.3318, 0.0551], ["Ga", 0.6689, 0.6701, 0.055], ["Ga", 0.8357, 0.0026, 0.0542], ["Ga", 0.6657, 0.1671, 0.0542], ["Ga", 0.8321, 0.5001, 0.0548], ["Ga", 0.0003, 0.834, 0.055], ["Ga", 0.0013, 0.3322, 0.056], ["N", 0.0, 0.5, 0.0683], ["N", 0.1667, 0.8333, 0.0683], ["N", 0.0, 0.0, 0.0683], ["N", 0.1667, 0.3333, 0.0683], ["N", 0.3333, 0.6667, 0.0683], ["N", 0.3333, 0.1667, 0.0683], ["N", 0.5, 0.5, 0.0683], ["N", 0.6667, 0.8333, 0.0683], ["N", 0.5, 0.0, 0.0683], ["N", 0.6667, 0.3333, 0.0683], ["N", 0.8333, 0.6667, 0.0683], ["N", 0.8333, 0.1667, 0.0683], ["Ga", 0.0, 0.5, 0.1097], ["Ga", 0.1667, 0.8333, 0.1097], ["Ga", 0.0, 0.0, 0.1097], ["Ga", 0.1667, 0.3333, 0.1097], ["Ga", 0.3333, 0.6667, 0.1097], ["Ga", 0.3333, 0.1667, 0.1097], ["Ga", 0.5, 0.5, 0.1097], ["Ga", 0.6667, 0.8333, 0.1097], ["Ga", 0.5, 0.0, 0.1097], ["Ga", 0.6667, 0.3333, 0.1097], ["Ga", 0.8333, 0.6667, 0.1097], ["Ga", 0.8333, 0.1667, 0.1097], ["N", 0.1667, 0.6667, 0.1232], ["N", 0.3333, 1.0, 0.1232], ["N", 0.1667, 0.1667, 0.1232], ["N", 0.3333, 0.5, 0.1232], ["N", 0.5, 0.8333, 0.1232], ["N", 0.5, 0.3333, 0.1232], ["N", 0.6667, 0.6667, 0.1232], ["N", 0.8333, 1.0, 0.1232], ["N", 0.6667, 0.1667, 0.1232], ["N", 0.8333, 0.5, 0.1232], ["N", 0.0, 0.8333, 0.1232], ["N", 1.0, 0.3333, 0.1232], ["Ga", 0.1667, 0.6667, 0.1645], ["Ga", 0.3333, 1.0, 0.1645], ["Ga", 0.1667, 0.1667, 0.1645], ["Ga", 0.3333, 0.5, 0.1645], ["Ga", 0.5, 0.8333, 0.1645], ["Ga", 0.5, 0.3333, 0.1645], ["Ga", 0.6667, 0.6667, 0.1645], ["Ga", 0.8333, 1.0, 0.1645], ["Ga", 0.6667, 0.1667, 0.1645], ["Ga", 0.8333, 0.5, 0.1645], ["Ga", 0.0, 0.8333, 0.1645], ["Ga", 1.0, 0.3333, 0.1645], ["N", 0.0, 0.5, 0.178], ["N", 0.1667, 0.8333, 0.178], ["N", 0.0, 0.0, 0.178], ["N", 0.1667, 0.3333, 0.178], ["N", 0.3333, 0.6667, 0.178], ["N", 0.3333, 0.1667, 0.178], ["N", 0.5, 0.5, 0.178], ["N", 0.6667, 0.8333, 0.178], ["N", 0.5, 0.0, 0.178], ["N", 0.6667, 0.3333, 0.178], ["N", 0.8333, 0.6667, 0.178], ["N", 0.8333, 0.1667, 0.178], ["Ga", 0.0, 0.5, 0.2193], ["Ga", 0.1667, 0.8333, 0.2193], ["Ga", 0.0, 0.0, 0.2193], ["Ga", 0.1667, 0.3333, 0.2193], ["Ga", 0.3333, 0.6667, 0.2193], ["Ga", 0.3333, 0.1667, 0.2193], ["Ga", 0.5, 0.5, 0.2193], ["Ga", 0.6667, 0.8333, 0.2193], ["Ga", 0.5, 0.0, 0.2193], ["Ga", 0.6667, 0.3333, 0.2193], ["Ga", 0.8333, 0.6667, 0.2193], ["Ga", 0.8333, 0.1667, 0.2193], ["N", 0.1667, 0.6667, 0.2328], ["N", 0.3333, 1.0, 0.2328], ["N", 0.1667, 0.1667, 0.2328], ["N", 0.3333, 0.5, 0.2328], ["N", 0.5, 0.8333, 0.2328], ["N", 0.5, 0.3333, 0.2328], ["N", 0.6667, 0.6667, 0.2328], ["N", 0.8333, 1.0, 0.2328], ["N", 0.6667, 0.1667, 0.2328], ["N", 0.8333, 0.5, 0.2328], ["N", 0.0, 0.8333, 0.2328], ["N", 1.0, 0.3333, 0.2328], ["H", 0.3333, 1.0, 0.2544], ["H", 0.1667, 0.1667, 0.2544], ["H", 0.3333, 0.5, 0.2544], ["H", 0.5, 0.8333, 0.2544], ["H", 0.6667, 0.6667, 0.2544], ["H", 0.6667, 0.1667, 0.2544], ["H", 0.8333, 0.5, 0.2544], ["H", 0.0, 0.8333, 0.2544], ["H", 1.0, 0.3333, 0.2544], ["Dy", 0.9331, 0.2164, 0.932], ["Dy", 0.375, 0.1103, 0.8657], ["O", 0.7557, 0.6859, 0.6837], ["O", 0.3, 0.1869, 0.7632], ["Dy", 0.2734, 0.5543, 0.9292], ["O", 0.6976, 0.8181, 0.633], ["O", 0.0455, 0.7284, 0.6703], ["O", 0.7155, 0.4238, 0.8096], ["Dy", 0.2438, 0.9496, 0.9452], ["Dy", 0.4066, 0.233, 0.7192], ["Dy", 0.3551, 0.7344, 0.8627], ["O", 0.2412, 0.4966, 0.8796], ["Dy", 0.7336, 0.5549, 0.722], ["Dy", 0.5603, 0.1873, 0.9291], ["Dy", 0.5395, 0.676, 0.77], ["N", 0.076, 0.2093, 0.8025], ["N", 0.8697, 0.465, 0.7057], ["N", 0.8783, 0.7585, 0.7428], ["Dy", 0.505, 0.7939, 0.656], ["O", 0.4211, 0.1197, 0.8129], ["O", 0.9723, 0.9995, 0.6819], ["O", 0.3921, 0.6992, 0.9624], ["O", 0.4589, 0.8301, 0.7716], ["O", 0.1465, 0.966, 0.8533], ["Dy", 0.8824, 0.4985, 0.6576], ["O", 0.8182, 0.3348, 0.8546], ["N", 0.8648, 0.6819, 0.8423], ["N", 0.4188, 0.4556, 0.9274], ["Ta", 0.8852, 0.8697, 0.9441], ["N", 0.7372, 0.8996, 0.9584], ["Ta", 0.278, 0.2709, 0.9387], ["O", 0.5258, 0.4337, 0.6996], ["Dy", 0.1367, 0.2922, 0.7553], ["Ta", 0.2058, 0.4986, 0.6458], ["O", 0.9917, 0.057, 0.7476], ["N", 0.5546, 0.7332, 0.7226], ["N", 0.647, 0.3325, 0.6397], ["N", 0.0564, 0.9999, 0.961], ["N", 0.9231, 0.9024, 0.9049], ["Dy", 0.8127, 0.8979, 0.719], ["O", 0.3231, 0.5052, 0.7817], ["Dy", 0.8897, 0.3677, 0.8055], ["Dy", 0.5533, 0.8861, 0.9355], ["Dy", 0.2266, 0.6595, 0.7748], ["N", 0.3585, 0.1145, 0.6758], ["N", 0.1542, 0.3219, 0.9579], ["O", 0.2131, 0.8034, 0.7416], ["Dy", 0.7002, 0.7558, 0.8455], ["O", 0.8505, 0.5474, 0.9038], ["O", 0.635, 0.5887, 0.8805], ["Dy", 0.7766, 0.2529, 0.7285], ["Dy", 0.0947, 0.751, 0.8259], ["O", 0.7301, 0.1226, 0.8109], ["O", 0.1979, 0.5284, 0.7369], ["Dy", 0.526, 0.3139, 0.785], ["O", 0.7238, 0.026, 0.7397], ["N", 0.4172, 0.5638, 0.6596], ["O", 0.1544, 0.4884, 0.6831], ["O", 0.8083, 0.6247, 0.6297], ["Dy", 0.0929, 0.9181, 0.75], ["Dy", 0.2417, 0.4184, 0.8229], ["Dy", 0.4059, 0.4426, 0.8774], ["Dy", 0.4985, 0.9781, 0.8085], ["O", 0.4337, 0.74, 0.9047], ["N", 0.1415, 0.9778, 0.6224], ["O", 0.6196, 0.5263, 0.7659], ["O", 0.474, 0.0003, 0.9605], ["O", 0.5953, 0.2639, 0.7455], ["N", 0.3052, 0.7021, 0.6308], ["Dy", 0.1055, 0.6278, 0.71], ["Dy", 0.0259, 0.4526, 0.8754], ["O", 0.363, 0.0174, 0.9078], ["O", 0.0858, 0.482, 0.8291], ["N", 0.4934, 0.0038, 0.6353], ["N", 0.1828, 0.3143, 0.6328], ["N", 0.1048, 0.7252, 0.9628], ["Ta", 0.5412, 0.1545, 0.661], ["Dy", 0.9221, 0.5237, 0.9464], ["O", 0.2393, 0.2838, 0.7098], ["O", 0.6931, 0.1016, 0.9137], ["O", 0.0634, 0.8845, 0.7941], ["O", 0.5041, 0.9792, 0.8556], ["Dy", 0.6463, 0.5256, 0.9238], ["N", 0.3654, 0.1824, 0.9591], ["Dy", 0.2555, 0.8693, 0.6551], ["O", 0.9262, 0.2883, 0.7637], ["Dy", 0.1731, 0.1688, 0.6676], ["O", 0.6762, 0.3848, 0.9564], ["O", 0.4621, 0.6283, 0.842], ["O", 0.7259, 0.8004, 0.7979], ["Dy", 0.8549, 0.0541, 0.785], ["O", 0.2987, 0.7803, 0.8176], ["Dy", 0.0352, 0.083, 0.8713], ["Dy", 0.9114, 0.8233, 0.6542], ["O", 0.3544, 0.806, 0.688], ["O", 0.5496, 0.3094, 0.8917], ["Dy", 0.7141, 0.4561, 0.8569], ["O", 0.213, 0.1919, 0.9027], ["N", 0.0239, 0.4697, 0.6304], ["O", 0.8497, 0.2821, 0.9662], ["O", 0.0024, 0.6027, 0.7887], ["Dy", 0.8307, 0.6638, 0.7887], ["Dy", 0.7375, 0.1113, 0.8643], ["Dy", 0.4948, 0.8958, 0.727], ["O", 0.959, 0.2225, 0.8855], ["Dy", 0.3625, 0.5261, 0.7056], ["O", 0.626, 0.1184, 0.6924], ["Dy", 0.5939, 0.5265, 0.6569], ["Dy", 0.9789, 0.755, 0.8832], ["N", 0.3253, 0.2806, 0.8433], ["Dy", 0.2032, 0.1047, 0.809], ["O", 0.8151, 0.6744, 0.9577], ["O", 0.1342, 0.6951, 0.8712], ["O", 0.0368, 0.4482, 0.9229], ["O", 0.8193, 0.9763, 0.8526]]}, "structure_after_r2scan": {"lattice_angstrom": [[9.567, 5.524, 0.0], [-9.567, 5.524, 0.0], [0.0, 0.0, 47.367]], "sites_fractional": [["Ga", 0.9998, 0.4957, 0.5932], ["Ga", 0.1557, 0.8393, 0.5915], ["Ga", 0.0123, 0.994, 0.5929], ["Ga", 0.16, 0.3222, 0.594], ["Ga", 0.3264, 0.6774, 0.5928], ["Ga", 0.3061, 0.141, 0.5949], ["Ga", 0.4859, 0.493, 0.5862], ["Ga", 0.6697, 0.8287, 0.5949], ["Ga", 0.4977, 0.9963, 0.5955], ["Ga", 0.6594, 0.3287, 0.5985], ["Ga", 0.822, 0.6498, 0.5916], ["Ga", 0.8338, 0.1659, 0.5867], ["N", 0.1575, 0.6705, 0.578], ["N", 0.3338, 0.9957, 0.5786], ["N", 0.1627, 0.1635, 0.577], ["N", 0.3232, 0.5015, 0.5792], ["N", 0.5055, 0.8351, 0.5799], ["N", 0.4867, 0.3216, 0.5823], ["N", 0.6585, 0.6585, 0.5787], ["N", 0.8383, 0.9973, 0.581], ["N", 0.6636, 0.1651, 0.5808], ["N", 0.8246, 0.4853, 0.5795], ["N", 0.9825, 0.8189, 0.577], ["N", 0.0001, 0.3291, 0.5775], ["Ga", 0.165, 0.6674, 0.5377], ["Ga", 0.3338, 0.9995, 0.5378], ["Ga", 0.1668, 0.167, 0.537], ["Ga", 0.33, 0.5005, 0.5375], ["Ga", 0.5009, 0.8341, 0.5387], ["Ga", 0.4984, 0.3294, 0.5386], ["Ga", 0.6673, 0.6673, 0.5372], ["Ga", 0.8347, 0.9984, 0.538], ["Ga", 0.6644, 0.1668, 0.5383], ["Ga", 0.8325, 0.4974, 0.5385], ["Ga", 0.9982, 0.8314, 0.5368], ["Ga", 0.0016, 0.3343, 0.5369], ["N", 0.0, 0.5, 0.524], ["N", 0.1667, 0.8333, 0.524], ["N", 0.0, 0.0, 0.524], ["N", 0.1667, 0.3333, 0.524], ["N", 0.3333, 0.6667, 0.524], ["N", 0.3333, 0.1667, 0.524], ["N", 0.5, 0.5, 0.524], ["N", 0.6667, 0.8333, 0.524], ["N", 0.5, 0.0, 0.524], ["N", 0.6667, 0.3333, 0.524], ["N", 0.8333, 0.6667, 0.524], ["N", 0.8333, 0.1667, 0.524], ["Ga", 0.0, 0.5, 0.4827], ["Ga", 0.1667, 0.8333, 0.4827], ["Ga", 0.0, 0.0, 0.4827], ["Ga", 0.1667, 0.3333, 0.4827], ["Ga", 0.3333, 0.6667, 0.4827], ["Ga", 0.3333, 0.1667, 0.4827], ["Ga", 0.5, 0.5, 0.4827], ["Ga", 0.6667, 0.8333, 0.4827], ["Ga", 0.5, 0.0, 0.4827], ["Ga", 0.6667, 0.3333, 0.4827], ["Ga", 0.8333, 0.6667, 0.4827], ["Ga", 0.8333, 0.1667, 0.4827], ["N", 0.1667, 0.6667, 0.4692], ["N", 0.3333, 1.0, 0.4692], ["N", 0.1667, 0.1667, 0.4692], ["N", 0.3333, 0.5, 0.4692], ["N", 0.5, 0.8333, 0.4692], ["N", 0.5, 0.3333, 0.4692], ["N", 0.6667, 0.6667, 0.4692], ["N", 0.8333, 1.0, 0.4692], ["N", 0.6667, 0.1667, 0.4692], ["N", 0.8333, 0.5, 0.4692], ["N", 0.0, 0.8333, 0.4692], ["N", 1.0, 0.3333, 0.4692], ["Ga", 0.1667, 0.6667, 0.4279], ["Ga", 0.3333, 1.0, 0.4279], ["Ga", 0.1667, 0.1667, 0.4279], ["Ga", 0.3333, 0.5, 0.4279], ["Ga", 0.5, 0.8333, 0.4279], ["Ga", 0.5, 0.3333, 0.4279], ["Ga", 0.6667, 0.6667, 0.4279], ["Ga", 0.8333, 1.0, 0.4279], ["Ga", 0.6667, 0.1667, 0.4279], ["Ga", 0.8333, 0.5, 0.4279], ["Ga", 0.0, 0.8333, 0.4279], ["Ga", 1.0, 0.3333, 0.4279], ["N", 0.0, 0.5, 0.4143], ["N", 0.1667, 0.8333, 0.4143], ["N", 0.0, 0.0, 0.4143], ["N", 0.1667, 0.3333, 0.4143], ["N", 0.3333, 0.6667, 0.4143], ["N", 0.3333, 0.1667, 0.4143], ["N", 0.5, 0.5, 0.4143], ["N", 0.6667, 0.8333, 0.4143], ["N", 0.5, 0.0, 0.4143], ["N", 0.6667, 0.3333, 0.4143], ["N", 0.8333, 0.6667, 0.4143], ["N", 0.8333, 0.1667, 0.4143], ["Ga", 0.0, 0.5, 0.373], ["Ga", 0.1667, 0.8333, 0.373], ["Ga", 0.0, 0.0, 0.373], ["Ga", 0.1667, 0.3333, 0.373], ["Ga", 0.3333, 0.6667, 0.373], ["Ga", 0.3333, 0.1667, 0.373], ["Ga", 0.5, 0.5, 0.373], ["Ga", 0.6667, 0.8333, 0.373], ["Ga", 0.5, 0.0, 0.373], ["Ga", 0.6667, 0.3333, 0.373], ["Ga", 0.8333, 0.6667, 0.373], ["Ga", 0.8333, 0.1667, 0.373], ["N", 0.1667, 0.6667, 0.3595], ["N", 0.3333, 1.0, 0.3595], ["N", 0.1667, 0.1667, 0.3595], ["N", 0.3333, 0.5, 0.3595], ["N", 0.5, 0.8333, 0.3595], ["N", 0.5, 0.3333, 0.3595], ["N", 0.6667, 0.6667, 0.3595], ["N", 0.8333, 1.0, 0.3595], ["N", 0.6667, 0.1667, 0.3595], ["N", 0.8333, 0.5, 0.3595], ["N", 0.0, 0.8333, 0.3595], ["N", 1.0, 0.3333, 0.3595], ["H", 0.3333, 1.0, 0.338], ["H", 0.1667, 0.1667, 0.338], ["H", 0.3333, 0.5, 0.338], ["H", 0.5, 0.8333, 0.338], ["H", 0.6667, 0.6667, 0.338], ["H", 0.6667, 0.1667, 0.338], ["H", 0.8333, 0.5, 0.338], ["H", 0.0, 0.8333, 0.338], ["H", 1.0, 0.3333, 0.338], ["Ga", 0.0251, 0.5264, 0.0009], ["Ga", 0.1519, 0.8102, 0.0021], ["Ga", 0.0142, 0.0066, 0.9993], ["Ga", 0.1645, 0.3316, 0.9975], ["Ga", 0.3495, 0.6768, 0.9998], ["Ga", 0.3369, 0.169, 0.9984], ["Ga", 0.5031, 0.504, 0.0056], ["Ga", 0.6846, 0.8544, 0.9974], ["Ga", 0.4961, 0.0004, 0.9997], ["Ga", 0.6706, 0.3386, 0.9963], ["Ga", 0.8372, 0.6695, 0.9984], ["Ga", 0.8394, 0.189, 0.9993], ["N", 0.1894, 0.6732, 0.0179], ["N", 0.3241, 0.9935, 0.0122], ["N", 0.1752, 0.1736, 0.0138], ["N", 0.3348, 0.5007, 0.0127], ["N", 0.5152, 0.8445, 0.0133], ["N", 0.5063, 0.3374, 0.0129], ["N", 0.6717, 0.675, 0.0119], ["N", 0.8492, 0.0202, 0.0125], ["N", 0.6624, 0.171, 0.0126], ["N", 0.8385, 0.5033, 0.0116], ["N", 0.9962, 0.8314, 0.0148], ["N", 0.0101, 0.3486, 0.0135], ["Ga", 0.169, 0.667, 0.057], ["Ga", 0.3315, 0.9987, 0.054], ["Ga", 0.1676, 0.1676, 0.0544], ["Ga", 0.3309, 0.4996, 0.0547], ["Ga", 0.5022, 0.8351, 0.0543], ["Ga", 0.5008, 0.332, 0.0547], ["Ga", 0.6692, 0.67, 0.0546], ["Ga", 0.8362, 0.0035, 0.0538], ["Ga", 0.666, 0.1672, 0.054], ["Ga", 0.8337, 0.5, 0.0538], ["Ga", 0.9992, 0.8335, 0.0552], ["Ga", 0.0019, 0.3354, 0.0544], ["N", 0.0, 0.5, 0.0683], ["N", 0.1667, 0.8333, 0.0683], ["N", 0.0, 0.0, 0.0683], ["N", 0.1667, 0.3333, 0.0683], ["N", 0.3333, 0.6667, 0.0683], ["N", 0.3333, 0.1667, 0.0683], ["N", 0.5, 0.5, 0.0683], ["N", 0.6667, 0.8333, 0.0683], ["N", 0.5, 0.0, 0.0683], ["N", 0.6667, 0.3333, 0.0683], ["N", 0.8333, 0.6667, 0.0683], ["N", 0.8333, 0.1667, 0.0683], ["Ga", 0.0, 0.5, 0.1097], ["Ga", 0.1667, 0.8333, 0.1097], ["Ga", 0.0, 0.0, 0.1097], ["Ga", 0.1667, 0.3333, 0.1097], ["Ga", 0.3333, 0.6667, 0.1097], ["Ga", 0.3333, 0.1667, 0.1097], ["Ga", 0.5, 0.5, 0.1097], ["Ga", 0.6667, 0.8333, 0.1097], ["Ga", 0.5, 0.0, 0.1097], ["Ga", 0.6667, 0.3333, 0.1097], ["Ga", 0.8333, 0.6667, 0.1097], ["Ga", 0.8333, 0.1667, 0.1097], ["N", 0.1667, 0.6667, 0.1232], ["N", 0.3333, 1.0, 0.1232], ["N", 0.1667, 0.1667, 0.1232], ["N", 0.3333, 0.5, 0.1232], ["N", 0.5, 0.8333, 0.1232], ["N", 0.5, 0.3333, 0.1232], ["N", 0.6667, 0.6667, 0.1232], ["N", 0.8333, 1.0, 0.1232], ["N", 0.6667, 0.1667, 0.1232], ["N", 0.8333, 0.5, 0.1232], ["N", 0.0, 0.8333, 0.1232], ["N", 1.0, 0.3333, 0.1232], ["Ga", 0.1667, 0.6667, 0.1645], ["Ga", 0.3333, 1.0, 0.1645], ["Ga", 0.1667, 0.1667, 0.1645], ["Ga", 0.3333, 0.5, 0.1645], ["Ga", 0.5, 0.8333, 0.1645], ["Ga", 0.5, 0.3333, 0.1645], ["Ga", 0.6667, 0.6667, 0.1645], ["Ga", 0.8333, 1.0, 0.1645], ["Ga", 0.6667, 0.1667, 0.1645], ["Ga", 0.8333, 0.5, 0.1645], ["Ga", 0.0, 0.8333, 0.1645], ["Ga", 1.0, 0.3333, 0.1645], ["N", 0.0, 0.5, 0.178], ["N", 0.1667, 0.8333, 0.178], ["N", 0.0, 0.0, 0.178], ["N", 0.1667, 0.3333, 0.178], ["N", 0.3333, 0.6667, 0.178], ["N", 0.3333, 0.1667, 0.178], ["N", 0.5, 0.5, 0.178], ["N", 0.6667, 0.8333, 0.178], ["N", 0.5, 0.0, 0.178], ["N", 0.6667, 0.3333, 0.178], ["N", 0.8333, 0.6667, 0.178], ["N", 0.8333, 0.1667, 0.178], ["Ga", 0.0, 0.5, 0.2193], ["Ga", 0.1667, 0.8333, 0.2193], ["Ga", 0.0, 0.0, 0.2193], ["Ga", 0.1667, 0.3333, 0.2193], ["Ga", 0.3333, 0.6667, 0.2193], ["Ga", 0.3333, 0.1667, 0.2193], ["Ga", 0.5, 0.5, 0.2193], ["Ga", 0.6667, 0.8333, 0.2193], ["Ga", 0.5, 0.0, 0.2193], ["Ga", 0.6667, 0.3333, 0.2193], ["Ga", 0.8333, 0.6667, 0.2193], ["Ga", 0.8333, 0.1667, 0.2193], ["N", 0.1667, 0.6667, 0.2328], ["N", 0.3333, 1.0, 0.2328], ["N", 0.1667, 0.1667, 0.2328], ["N", 0.3333, 0.5, 0.2328], ["N", 0.5, 0.8333, 0.2328], ["N", 0.5, 0.3333, 0.2328], ["N", 0.6667, 0.6667, 0.2328], ["N", 0.8333, 1.0, 0.2328], ["N", 0.6667, 0.1667, 0.2328], ["N", 0.8333, 0.5, 0.2328], ["N", 0.0, 0.8333, 0.2328], ["N", 1.0, 0.3333, 0.2328], ["H", 0.3333, 1.0, 0.2544], ["H", 0.1667, 0.1667, 0.2544], ["H", 0.3333, 0.5, 0.2544], ["H", 0.5, 0.8333, 0.2544], ["H", 0.6667, 0.6667, 0.2544], ["H", 0.6667, 0.1667, 0.2544], ["H", 0.8333, 0.5, 0.2544], ["H", 0.0, 0.8333, 0.2544], ["H", 1.0, 0.3333, 0.2544], ["Dy", 0.9235, 0.2035, 0.9307], ["Dy", 0.3679, 0.0988, 0.8651], ["O", 0.7506, 0.6815, 0.6843], ["O", 0.2926, 0.1805, 0.7635], ["Dy", 0.2639, 0.5415, 0.9291], ["O", 0.6958, 0.8216, 0.6331], ["O", 0.0403, 0.7234, 0.6701], ["O", 0.7091, 0.4159, 0.8095], ["Dy", 0.2391, 0.9378, 0.9464], ["Dy", 0.4015, 0.2253, 0.7196], ["Dy", 0.3427, 0.7207, 0.8624], ["O", 0.2315, 0.4837, 0.8797], ["Dy", 0.7272, 0.5495, 0.7228], ["Dy", 0.5508, 0.1765, 0.9294], ["Dy", 0.53, 0.6645, 0.7709], ["N", 0.0682, 0.1965, 0.8043], ["N", 0.8615, 0.4589, 0.7061], ["N", 0.8715, 0.7518, 0.7432], ["Dy", 0.5032, 0.7921, 0.6566], ["O", 0.4145, 0.1065, 0.8128], ["O", 0.9699, 0.9961, 0.6827], ["O", 0.3824, 0.692, 0.9621], ["O", 0.4479, 0.8168, 0.7722], ["O", 0.1414, 0.9581, 0.853], ["Dy", 0.8774, 0.4946, 0.6581], ["O", 0.8083, 0.3257, 0.8543], ["N", 0.8546, 0.6707, 0.8427], ["N", 0.4081, 0.4428, 0.928], ["Ta", 0.8756, 0.8589, 0.9436], ["N", 0.7317, 0.8939, 0.958], ["Ta", 0.2674, 0.2571, 0.9379], ["O", 0.5185, 0.4278, 0.7002], ["Dy", 0.1291, 0.2824, 0.7558], ["Ta", 0.2048, 0.4964, 0.6462], ["O", 0.9843, 0.0498, 0.7481], ["N", 0.5464, 0.7223, 0.7237], ["N", 0.6406, 0.3285, 0.6394], ["N", 0.0501, 0.9784, 0.961], ["N", 0.914, 0.8923, 0.9048], ["Dy", 0.8086, 0.8928, 0.7198], ["O", 0.3118, 0.4932, 0.7819], ["Dy", 0.8817, 0.3601, 0.8061], ["Dy", 0.5449, 0.8765, 0.9349], ["Dy", 0.2166, 0.6475, 0.7753], ["N", 0.3542, 0.1112, 0.6755], ["N", 0.1441, 0.3054, 0.9576], ["O", 0.2004, 0.7895, 0.7425], ["Dy", 0.6875, 0.743, 0.8455], ["O", 0.8411, 0.5331, 0.903], ["O", 0.6252, 0.5783, 0.8807], ["Dy", 0.7682, 0.2445, 0.7293], ["Dy", 0.0865, 0.7439, 0.826], ["O", 0.722, 0.1116, 0.8121], ["O", 0.1885, 0.517, 0.7369], ["Dy", 0.518, 0.3044, 0.7855], ["O", 0.7152, 0.0179, 0.7395], ["N", 0.413, 0.5598, 0.6595], ["O", 0.1514, 0.4855, 0.6831], ["O", 0.8024, 0.6217, 0.63], ["Dy", 0.0852, 0.9094, 0.7504], ["Dy", 0.2342, 0.4069, 0.823], ["Dy", 0.3971, 0.4318, 0.8771], ["Dy", 0.4907, 0.9657, 0.809], ["O", 0.421, 0.7276, 0.9048], ["N", 0.1407, 0.9788, 0.6227], ["O", 0.612, 0.5169, 0.7662], ["O", 0.4644, 0.9882, 0.9607], ["O", 0.5878, 0.2535, 0.7463], ["N", 0.3031, 0.7003, 0.6311], ["Dy", 0.0964, 0.6181, 0.7108], ["Dy", 0.0157, 0.4426, 0.8751], ["O", 0.3511, 0.0072, 0.9088], ["O", 0.0795, 0.4726, 0.8293], ["N", 0.4908, 0.0001, 0.6355], ["N", 0.1792, 0.3121, 0.6329], ["N", 0.0781, 0.6837, 0.9683], ["Ta", 0.5371, 0.1518, 0.6608], ["Dy", 0.9033, 0.4996, 0.9455], ["O", 0.2345, 0.2772, 0.7102], ["O", 0.6841, 0.0914, 0.9135], ["O", 0.0536, 0.8751, 0.7944], ["O", 0.4925, 0.9672, 0.8561], ["Dy", 0.6352, 0.5118, 0.9232], ["N", 0.3559, 0.1698, 0.9586], ["Dy", 0.254, 0.8651, 0.6565], ["O", 0.9176, 0.2751, 0.7649], ["Dy", 0.1693, 0.1653, 0.6682], ["O", 0.6661, 0.3739, 0.9568], ["O", 0.4514, 0.6164, 0.8423], ["O", 0.716, 0.7892, 0.7985], ["Dy", 0.8496, 0.0465, 0.7861], ["O", 0.2895, 0.7697, 0.8182], ["Dy", 0.0207, 0.0684, 0.8703], ["Dy", 0.9084, 0.8189, 0.6552], ["O", 0.3525, 0.8026, 0.6886], ["O", 0.5421, 0.3004, 0.893], ["Dy", 0.7006, 0.443, 0.8563], ["O", 0.201, 0.1838, 0.9016], ["N", 0.0216, 0.4683, 0.6308], ["O", 0.8391, 0.27, 0.9645], ["O", 0.994, 0.5931, 0.7896], ["Dy", 0.8224, 0.6549, 0.7891], ["Dy", 0.7272, 0.1018, 0.8637], ["Dy", 0.4897, 0.8852, 0.7284], ["O", 0.9476, 0.2103, 0.8844], ["Dy", 0.3557, 0.5188, 0.7062], ["O", 0.6241, 0.1206, 0.692], ["Dy", 0.589, 0.5198, 0.6583], ["Dy", 0.9665, 0.7405, 0.8831], ["N", 0.3339, 0.2764, 0.8419], ["Dy", 0.1993, 0.0961, 0.8088], ["O", 0.8073, 0.6644, 0.9567], ["O", 0.1237, 0.6839, 0.8716], ["O", 0.0275, 0.4335, 0.9225], ["O", 0.8047, 0.9617, 0.8534]]}, "definitions": "The barrier for holes is the channel's valence edge less the insulator's, and that for electrons is the insulator's conduction edge less the channel's. By our own rule, the glass's valence edge passes over one filled level for every 20 anions, which in oxides usually puts it 0.2 to 0.7 eV under the highest, and with nitrogen can put it further. Its conduction edge passes over up to as many empty levels that are spread over fewer than ten atoms.", "run_times": ["r²SCAN and HSE06 on the channel's crystal in our DFT code (4 atoms): 11 s on 16 vCPUs (Intel Xeon).", "melt, quench and vibrations of the glass with PET-MAD, 6 runs (98 atoms): 1,580 to 2,292 s each on 4 vCPUs (AMD EPYC).", "r²SCAN relaxation of the glass in our DFT code, 6 runs (98 atoms): 202 to 659 s each on 16 vCPUs (AMD EPYC, Intel Xeon).", "levels of the glass in our DFT code, once with HSE06 and twice with dielectric-dependent PBE0, 6 runs (98 atoms): 335 to 746 s each on 16 vCPUs (AMD EPYC, Intel Xeon).", "melt and quench of the insulator on the channel with PET-MAD, 10 runs (283 atoms): 900 to 1,745 s each on 16 vCPUs (AMD EPYC, Intel Xeon).", "r²SCAN relaxation of the stack in our DFT code, 10 runs (373 atoms): 430 to 2,087 s each on 16 vCPUs (AMD EPYC, Intel Xeon)."]}